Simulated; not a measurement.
{"formula": "ErRhSi", "space_group": "Pnma", "property": "phonon spectrum", "method": {"name": "harmonic phonons by finite displacements in r²SCAN", "program": "Our DFT code for the forces and phonopy 4.13 for the interpolation, with our own scripts for the force constants and sums", "known_error": "In our tests on crystals that r²SCAN makes metals without moments, the entropy at 298 K was typically 2% from the measured one and at worst 13% too low (13 crystals), the highest optical frequency at Γ, without any longitudinal shift, typically 4% and at worst 14% (14), and the zone's boundary wasn't tested."}, "notes": ["The force constants are from frozen waves at 10 distinct wavevectors, on a superlattice that is at least 14 Å across.", "The electrons are smeared by 0.15 eV, which weakens any anomaly that comes from the Fermi surface.", "The sums over the modes are given whether or not the crystal survives to each temperature, and leave out anharmonicity, thermal expansion and the electrons' part.", "The sums also lack the part of the 4f electrons that are held in the core.", "The k-points can move a metal's low modes far: in our tests a denser mesh raised one by half in one metal, and made a large imaginary one real in another.", "An instability that the Fermi surface causes between the calculated wavevectors could be missed, as could a weak one to a uniform strain.", "The Debye temperature is that of a Debye spectrum with the same mean frequency, and can lie far from the usual one, which rests on the sound waves.", "The dispersion's lines are in the reciprocal axes of the conventional cell, and run from Γ up to the wave that doubles the primitive cell. A point with * is interpolated, which is least sure for the lowest branches, and can make a real mode imaginary.", "Wavevectors q are in the reciprocal axes of the conventional cell.", "Our tests of these vibrations against measurement had no crystal with a partly filled 4f shell in the core.", "The remaining notes are on the crystal's structure and ground state.", "Er is calculated as trivalent, with its 4f electrons held in the core, so their moment and levels are left out. Its PAW file is pslibrary's, regenerated with an added f projector that was set by agreement with VASP."], "values": {"has_imaginary_modes": false, "highest_frequency_cm-1": 355, "optical_frequencies_at_gamma_cm-1": [92, 100, 102, 104, 105, 106, 106, 114, 119, 122, 127, 131, 132, 137, 138, 139, 144, 145, 152, 153, 162, 256, 256, 286, 295, 302, 305, 323, 326, 329, 330, 337, 337], "frequencies_at_zone_boundary_cm-1": {"q = (0, 1/2, 0)": [49, 49, 90, 90, 90, 90, 95, 95, 116, 116, 117, 117, 130, 130, 138, 138, 141, 141, 146, 146, 162, 162, 164, 164, 259, 259, 267, 267, 311, 311, 320, 320, 340, 340, 355, 355], "q = (0, 0, 1/2)": [57, 57, 66, 66, 92, 92, 104, 104, 107, 107, 109, 109, 117, 117, 132, 132, 134, 134, 141, 141, 154, 154, 158, 158, 269, 269, 274, 274, 300, 300, 322, 322, 333, 333, 334, 334], "q = (1/2, 0, 0)": [62, 62, 66, 66, 86, 86, 103, 103, 109, 109, 115, 115, 123, 123, 130, 130, 138, 138, 142, 142, 145, 145, 155, 155, 255, 255, 290, 290, 296, 296, 325, 325, 326, 326, 332, 332], "q = (1/2, 0, 1/2)": [67, 67, 77, 77, 81, 81, 92, 92, 107, 107, 115, 115, 130, 130, 131, 131, 135, 135, 140, 140, 147, 147, 151, 151, 270, 270, 272, 272, 293, 293, 324, 324, 324, 324, 331, 331], "q = (0, 1/2, 1/2)": [71, 71, 76, 76, 94, 94, 96, 96, 115, 115, 118, 118, 127, 127, 134, 134, 144, 144, 145, 145, 163, 163, 167, 167, 261, 261, 264, 264, 310, 310, 321, 321, 341, 341, 350, 350], "q = (1/2, 1/2, 0)": [79, 79, 79, 79, 104, 104, 104, 104, 111, 111, 111, 111, 130, 130, 130, 130, 148, 148, 148, 148, 163, 163, 163, 163, 263, 263, 263, 263, 314, 314, 314, 314, 349, 349, 349, 349], "q = (1/2, 1/2, 1/2)": [81, 81, 81, 81, 99, 99, 99, 99, 109, 109, 109, 109, 134, 134, 134, 134, 143, 143, 143, 143, 164, 164, 164, 164, 261, 261, 261, 261, 312, 312, 312, 312, 348, 348, 348, 348]}, "dispersion_cm-1": {"(ζ, 0, 0)": {"ζ = 0": [0, 0, 0, 92, 100, 102, 104, 105, 106, 106, 114, 119, 122, 127, 131, 132, 137, 138, 139, 144, 145, 152, 153, 162, 256, 256, 286, 295, 302, 305, 323, 326, 329, 330, 337, 337], "ζ = 1/4*": [32, 35, 59, 83, 90, 92, 98, 104, 110, 112, 113, 115, 124, 130, 131, 132, 136, 138, 139, 144, 146, 147, 154, 159, 255, 256, 287, 294, 299, 301, 324, 326, 327, 330, 332, 335], "ζ = 1/2": [62, 62, 66, 66, 86, 86, 103, 103, 109, 109, 115, 115, 123, 123, 130, 130, 138, 138, 142, 142, 145, 145, 155, 155, 255, 255, 290, 290, 296, 296, 325, 325, 326, 326, 332, 332]}, "(0, ζ, 0)": {"ζ = 0": [0, 0, 0, 92, 100, 102, 104, 105, 106, 106, 114, 119, 122, 127, 131, 132, 137, 138, 139, 144, 145, 152, 153, 162, 256, 256, 286, 295, 302, 305, 323, 326, 329, 330, 337, 337], "ζ = 1/4*": [52, 60, 68, 81, 85, 99, 104, 105, 107, 108, 110, 114, 128, 131, 134, 138, 139, 143, 145, 145, 148, 152, 158, 158, 255, 256, 281, 281, 308, 309, 315, 327, 338, 343, 344, 345], "ζ = 1/2": [49, 49, 90, 90, 90, 90, 95, 95, 116, 116, 117, 117, 130, 130, 138, 138, 141, 141, 146, 146, 162, 162, 164, 164, 259, 259, 267, 267, 311, 311, 320, 320, 340, 340, 355, 355]}, "(0, 0, ζ)": {"ζ = 0": [0, 0, 0, 92, 100, 102, 104, 105, 106, 106, 114, 119, 122, 127, 131, 132, 137, 138, 139, 144, 145, 152, 153, 162, 256, 256, 286, 295, 302, 305, 323, 326, 329, 330, 337, 337], "ζ = 1/4*": [30, 35, 47, 85, 91, 101, 105, 105, 106, 107, 113, 115, 118, 123, 131, 134, 136, 137, 138, 141, 148, 154, 156, 160, 259, 261, 281, 289, 301, 302, 322, 324, 331, 331, 336, 336], "ζ = 1/2": [57, 57, 66, 66, 92, 92, 104, 104, 107, 107, 109, 109, 117, 117, 132, 132, 134, 134, 141, 141, 154, 154, 158, 158, 269, 269, 274, 274, 300, 300, 322, 322, 333, 333, 334, 334]}}, "density_of_states": {"bin_width_cm-1": 20, "percent_of_modes": [0, 1, 2, 5, 11, 14, 14, 17, 3, 0, 0, 0, 3, 6, 3, 7, 8, 6]}, "mean_frequency_cm-1": 181, "mean_frequency_by_element_cm-1": {"Er": 108, "Rh": 141, "Si": 293}, "debye_temperature_of_the_mean_frequency_K": 346, "widest_gap_cm-1": 88, "branch_groups": [{"branches": 24, "range_cm-1": [0, 167], "kinetic_energy_percent": {"Er": 49, "Rh": 48}}, {"branches": 12, "range_cm-1": [255, 355], "kinetic_energy_percent": {"Si": 93}}], "zero_point_energy_meV_per_atom": 33.6, "vibrational_free_energy_meV_per_atom": {"50 K": 33, "100 K": 29, "200 K": 11, "298 K": -18, "600 K": -150, "1000 K": -383}, "vibrational_entropy_J_per_K_mol_atoms": {"50 K": 3.3, "100 K": 11.1, "200 K": 23.9, "298 K": 32.8, "600 K": 49.5, "1000 K": 62.1}, "isochoric_heat_capacity_J_per_K_mol_atoms": {"50 K": 7.3, "100 K": 15.1, "200 K": 21.2, "298 K": 23.1, "600 K": 24.5, "1000 K": 24.8}, "isochoric_specific_heat_at_298_K_J_per_g_K": 0.232, "mean_on_site_force_constant_N_per_m": {"Er": 132, "Rh": 131, "Si": 148}, "rms_displacement_along_one_axis_at_298_K_Å": {"Er": 0.074, "Rh": 0.071, "Si": 0.076}, "rms_displacement_along_one_axis_at_0_K_Å": {"Er": 0.032, "Rh": 0.036, "Si": 0.048}, "rms_displacement_by_axis_at_298_K_Å": {"Er": {"a": 0.072, "b": 0.076, "c": 0.074}, "Rh": {"a": 0.071, "b": 0.068, "c": 0.074}, "Si": {"a": 0.071, "b": 0.069, "c": 0.086}}}, "structure": {"cell": {"a": 6.812, "b": 4.203, "c": 7.331}, "sites": [["Er", "4c", 0.0002, 0.25, 0.1911], ["Rh", "4c", 0.3468, 0.25, 0.9323], ["Si", "4c", 0.2049, 0.25, 0.6052]], "relaxed_in": "r²SCAN", "starting_structure": "a calculated one from the Materials Project"}, "ground_state": {"method": "r²SCAN", "program": "our DFT code", "energy_above_hull_meV_per_atom": 0, "magnetic_order_without_4f_moments": "none"}, "notes_on_the_results": {"notes": ["The zone's boundary is listed only where a wave doubles the cell. The softest mode there has 75% of its kinetic energy on Er and 16% on Rh. Er moves furthest."]}, "run_times": {"this_property": ["Our DFT code, r²SCAN single point, 69 runs: from 11 s (12 atoms, 512 k-points) to 6.0 min (24 atoms, 256 k-points) on 16 vCPUs, summing to 1.8 h.", "phonopy, phonon spectrum and thermal properties from given force constants (12 atoms): 2 s on 4 vCPUs (Intel Xeon).", "phonopy, phonon density of states from given force constants (12 atoms): 1 s on 4 vCPUs (Intel Xeon).", "phonopy, phonon dispersion from given force constants (12 atoms): 1 s on 4 vCPUs (Intel Xeon).", "Together these used 29 vCPU-hours."]}}